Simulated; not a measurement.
{"subject": "A step of wet etching: the Si–F bond of Si(SiH₃)₃–F, attacked in water by H₃O⁺ (hydrolysis), with 1 further water molecule", "context": "The cluster is a free molecule that stands for one site of silicon after a halogen's etch, with no lattice to hold it. The etchant is met in acid baths. Clusters and etchants are crossed systematically, so this needn't be a workable etch, and one step's rate isn't a film's etch rate.", "cluster_smiles": "[SiH3][Si:1]([SiH3])([SiH3])[F:2]", "etchant_smiles": "[OH3+:3]", "numbered_atoms": "1 is the centre, 2 leaves it, and 3 or an atom like it attacks. Protons on N, O, S and halogens are free to move, so the names are of the starting forms.", "total_charge": 1, "method": {"search": "A learned potential (OrbMol-v2), with a correction for the solvent that we fitted to DFT, searched at random for the complexes, intermediates and saddles, with protons passing directly or by way of the other molecules. It kept only paths on which the named etchant breaks the named bond, though a water may bind the centre too, and which leave the cluster's other bonds whole. So an attack by another of the molecules, on another bond or on a capping group may be faster. Most of that search ran on a quicker network that we taught to copy the potential, which then refined the lowest. All structures are closed shells, so no path by way of radicals, or of the solid's own electrons and holes, was searched.", "structures_and_vibrations": "B3LYP-D4 in PySCF, in a C-PCM continuum of water with SMD's radii (but at least 2 Å for metals), then converged the lowest candidates, followed each saddle downhill to both its ends by relaxations in short steps, and gave the vibrations, by differences of its forces. Its basis is def2-SVP on H to F, and def2-TZVP on heavier atoms without the main groups' f functions, with diffuse functions on N, chalcogens and halogens. Every structure, vibration and energy here is from DFT or beyond. ", "energies": "Final energies are single points by PySCF, in the def2-TZVPD basis with density fitting, in SMD's continuum of water at 25 °C, with SMD18's radii for Br and I and at least 2 Å for each metal. Elements past Kr have def2's scalar-relativistic core potentials, and there is no other relativity, no spin–orbit coupling and no counterpoise correction. The second continuum is C-PCM, with 1.2 times the van der Waals radii (1.32 Å for H, and at least 2.4 Å for metals) and no surface tensions. The values in a vacuum are on the same structures. There most ions with two or more negative charges don't bind their last electrons, which only the basis holds in. CCSD(T) is a composite estimate of its basis limit in a vacuum, with ωB97M-V's solvation energy added: Hartree–Fock in quadruple zeta, MP2's correlation extrapolated from triple and quadruple zeta (both by PySCF), and Psi4's DLPNO-CCSD(T) less its local MP2 in triple zeta, with its normal cut-offs, but for a tight one on pairs and looser ones on triples. The bases are jun-cc-pV(n+d)Z for H, B to F and Al to Cl, cc-pwCVnZ for the d block, and aug-cc-pwCVnZ less its highest diffuse shell for the heavier p block, with core potentials from Cu on. The d block's outer cores and the heavier p block's d shells are correlated, and other cores are frozen. On 14 small reactions of ours, the local approximation was 0.014 eV (0.6% of their mean size) from canonical CCSD(T) on average, and at most 0.04 eV (3%), and bound every complex a little too weakly.", "charges_and_bond_orders": "Charges, Wiberg's bond orders (both in intrinsic atomic orbitals) and frontier levels are ωB97M-V's in SMD. Atoms are numbered by their lines in that point's own structure, and angles are in degrees.", "free_energies": "A free energy adds to each method's energy the zero-point and thermal terms of a rigid rotor and harmonic oscillator, with Grimme's free-rotor entropy for soft modes, at 1 mol/L. Each state is the lowest arrangement that was found for it, with no symmetry number or entropy of conformers, so values are for one bond. Changes of conformer and of hydrogen bonds, the moves of protons away from an intermediate's centre or within the reactants' and products' complexes, and a metal's uptake of water are all taken to be fast.", "barriers_and_rates": "The barrier is the largest rise in free energy along the path, from the separate reactants, their complex, or any intermediate that is reached before that rise's top. B3LYP-D4, with estimated thermal terms, judges which minima off the path are so reached. But where such a minimum seemed deep enough to raise the barrier, and its way in lay within about 30 kJ/mol of that top, ωB97M-V at 25 °C settles it for all methods. Every method's barrier is along the path that is lowest by ωB97M-V, which needn't be its own lowest. Rates are Eyring's, with no tunnelling or recrossing. The continuum is that of pure water at 25 °C at every temperature, which is a rough stand-in for a hot or concentrated bath, and its own entropy is counted in the energy. Bringing molecules together costs a gas's entropy here, so a barrier from the separate reactants probably grows too fast with temperature, by roughly 15 kJ/mol in 100 K, and these rates give no reliable activation energy."}, "known_errors": "These calculations missed their check against measurements, in every method. On 31 measured rates of molecules in water, ωB97M-V's barriers are 13 kJ/mol (17%) off on average, which is over a hundredfold in rate. It orders 49 of 53 clearly different pairs of molecules' rates rightly, but its differences are about as far off as the measured ones are large. Against 19 etch rates of Si, Ge and their compounds, each taken as one site's barrier, it's 27 kJ/mol (30%) off, and orders only 16 of 21 clear pairs rightly, so it doesn't predict selectivities. Its 22 activation energies are 30 kJ/mol (51%) too low on average. No molecule tested an oxidation, fluoride's attack on Si, or any bond of Si or Ge but Si–O, and nothing tested HfO₂, ZrO₂, a low-k film or any III–V compound but AlN. The continuum alone hydrates a small ion too weakly, so with few waters the separate reactants lie too high, by tens of kJ/mol where there are none, and the levels above them are too low. The barrier can still be much higher, with so little water to carry a proton or hydrate the group that leaves. Water's own path also runs in such a bath, so a barrier above water's doesn't mean that this etchant slows the step. In our own tests, three new searches in place of the one, with an earlier and less thorough way of following them up, moved 102 barriers by 4 kJ/mol (6%) on average, 13 of them by over 10, and by at most 26. Converging and vibrating the structures again in a triple-zeta basis on every atom moved 21 smaller cases' barriers by 1.2 kJ/mol (1.4%) on average, and by at most 4. The forces leave out the grid's response. Adding it, on a finer grid, moved 34 structures' free energies by 0.3 kJ/mol on average (0.4% of a typical barrier), and by at most 3.", "separate_reactants": {"about": "The zero of every level is the cluster alone at 1 mol/L, and the etchant together with its waters at 1 mol/L, each in the continuum.", "cluster": {"centre": "Si2", "centre's_charge": 0.55, "centre's_neighbours": [{"atoms": "Si2–F1", "group": "F, which leaves", "length_ang": 1.655, "bond_order": 0.59, "charge": -0.59, "hydrogen_bonds_accepted": 0}, {"atoms": "Si2–Si3", "group": "SiH₃", "length_ang": 2.353, "bond_order": 0.97, "charge": 0.38, "angle_from_the_leaving_atom": 108}, {"atoms": "Si2–Si4", "group": "SiH₃", "length_ang": 2.353, "bond_order": 0.97, "charge": 0.38, "angle_from_the_leaving_atom": 108}, {"atoms": "Si2–Si5", "group": "SiH₃", "length_ang": 2.353, "bond_order": 0.97, "charge": 0.38, "angle_from_the_leaving_atom": 108}], "highest_filled_eV": -9.659, "lowest_empty_eV": 0.557}, "etchant_with_its_waters": {"molecules": "H₃O⁺ + H₂O", "highest_filled_eV": -13.067}}, "mechanism": "direct: no adduct of the new group was found to lie on the path", "lowest_path_found": [{"point": "the reactants' complex", "molecules": "Si₄H₉F + H₃O⁺ + H₂O", "free_energy_at_25_C_kJ_per_mol": {"ωB97M-V": 33.8, "PBE0-D3(BJ)": 30.7, "r²SCAN-D4": 35.3, "LC-ωPBE-D3(BJ)": 34.0, "CCSD(T)": 34.1, "ωB97M-V in C-PCM": 37.7}, "energy_without_thermal_terms_by_ωB97M-V_kJ_per_mol": -18.4, "centre": "Si2", "centre's_charge": 0.51, "centre's_neighbours": [{"atoms": "Si2–F5", "group": "F, which leaves", "length_ang": 1.677, "bond_order": 0.56, "charge": -0.57, "hydrogen_bonds_accepted": 1}, {"atoms": "Si2–Si1", "group": "SiH₃", "length_ang": 2.353, "bond_order": 0.97, "charge": 0.4, "angle_from_the_leaving_atom": 106}, {"atoms": "Si2–Si3", "group": "SiH₃", "length_ang": 2.353, "bond_order": 0.97, "charge": 0.39, "angle_from_the_leaving_atom": 107}, {"atoms": "Si2–Si4", "group": "SiH₃", "length_ang": 2.354, "bond_order": 0.97, "charge": 0.39, "angle_from_the_leaving_atom": 107}], "imaginary_modes_counted_as_real_per_cm": ["10i"]}, {"point": "held point 1", "what": "No lower saddle was found for this part, in which Si2–O7 forms, Si2–F5 breaks and H19 moves from O6 to F5. In its place this is the structure relaxed with Si2–F5 held apart, from which DFT falls to the bonded side when it's let go.", "force_left_on_that_bond_eV_per_ang": 0.11, "free_energy_at_25_C_kJ_per_mol": {"ωB97M-V": 102.8, "PBE0-D3(BJ)": 106.7, "r²SCAN-D4": 114.4, "LC-ωPBE-D3(BJ)": 103.6, "CCSD(T)": 104.9, "ωB97M-V in C-PCM": 101.6}, "energy_without_thermal_terms_by_ωB97M-V_kJ_per_mol": 50.2, "centre": "Si2", "centre's_charge": 0.37, "centre's_neighbours": [{"atoms": "Si2–F5", "group": "FH, which leaves", "length_ang": 3.276, "bond_order": 0, "charge": -0.56, "hydrogen_bonds_accepted": 0}, {"atoms": "Si2–Si1", "group": "SiH₃", "length_ang": 2.353, "bond_order": 0.98, "charge": 0.45, "angle_from_the_leaving_atom": 68}, {"atoms": "Si2–Si3", "group": "SiH₃", "length_ang": 2.352, "bond_order": 0.98, "charge": 0.45, "angle_from_the_leaving_atom": 67}, {"atoms": "Si2–Si4", "group": "SiH₃", "length_ang": 2.353, "bond_order": 0.98, "charge": 0.43, "angle_from_the_leaving_atom": 101}, {"atoms": "Si2–O7", "group": "OH₂", "length_ang": 1.841, "bond_order": 0.52, "charge": -0.64, "hydrogen_bonds_accepted": 0, "angle_from_the_leaving_atom": 154}], "other_imaginary_modes_counted_as_real_per_cm": ["33i"]}, {"point": "the products' complex", "molecules": "Si₄H₁₀O + HF + H₃O⁺", "free_energy_at_25_C_kJ_per_mol": {"ωB97M-V": 77.6, "PBE0-D3(BJ)": 71.7, "r²SCAN-D4": 78.7, "LC-ωPBE-D3(BJ)": 74.5, "CCSD(T)": 79.3, "ωB97M-V in C-PCM": 83.9}, "energy_without_thermal_terms_by_ωB97M-V_kJ_per_mol": 23.4, "centre": "Si2", "centre's_charge": 0.45, "centre's_neighbours": [{"atoms": "Si2–F5", "group": "FH, which leaves", "length_ang": 3.67, "bond_order": 0, "charge": -0.51, "hydrogen_bonds_accepted": 1}, {"atoms": "Si2–Si1", "group": "SiH₃", "length_ang": 2.35, "bond_order": 0.98, "charge": 0.41}, {"atoms": "Si2–Si3", "group": "SiH₃", "length_ang": 2.352, "bond_order": 0.97, "charge": 0.4}, {"atoms": "Si2–Si4", "group": "SiH₃", "length_ang": 2.354, "bond_order": 0.96, "charge": 0.39}, {"atoms": "Si2–O7", "group": "OH", "length_ang": 1.724, "bond_order": 0.66, "charge": -0.79, "hydrogen_bonds_accepted": 1}]}], "barrier": {"at_25_C_kJ_per_mol": {"ωB97M-V": 102.8, "PBE0-D3(BJ)": 106.7, "r²SCAN-D4": 114.4, "LC-ωPBE-D3(BJ)": 103.6, "CCSD(T)": 104.9, "ωB97M-V in C-PCM": 101.6}, "range_over_the_methods_kJ_per_mol": 12.8, "that_range_as_percent_of_ωB97M-V's_barrier": 12, "by_ωB97M-V_it_runs": "from the separate reactants to held point 1", "its_parts_by_ωB97M-V_kJ_per_mol": {"energy_in_a_vacuum": 6.5, "the_continuum": 43.6, "zero_point_energy": 10.4, "thermal_enthalpy": 1.1, "minus_T_times_entropy": 41.1}, "the_same_rise_by_the_structures'_B3LYP-D4_kJ_per_mol": 103.1}, "rates": [{"celsius": 25, "barrier_by_ωB97M-V_kJ_per_mol": 102.8, "log10_of_the_rate_per_second_with_1_mol_per_L_of_etchant": {"ωB97M-V": -5.2, "PBE0-D3(BJ)": -5.9, "r²SCAN-D4": -7.2, "LC-ωPBE-D3(BJ)": -5.4, "CCSD(T)": -5.6, "ωB97M-V in C-PCM": -5.0}, "log10_of_the_dilute_rate_constant_from_the_separate_reactants_by_ωB97M-V_L_per_mol_s": -5.2}, {"celsius": 80, "barrier_by_ωB97M-V_kJ_per_mol": 110.7, "log10_of_the_rate_per_second_with_1_mol_per_L_of_etchant": {"ωB97M-V": -3.5, "PBE0-D3(BJ)": -4.1, "r²SCAN-D4": -5.2, "LC-ωPBE-D3(BJ)": -3.6, "CCSD(T)": -3.8, "ωB97M-V in C-PCM": -3.3}}, {"celsius": 160, "barrier_by_ωB97M-V_kJ_per_mol": 122.2, "log10_of_the_rate_per_second_with_1_mol_per_L_of_etchant": {"ωB97M-V": -1.8, "PBE0-D3(BJ)": -2.3, "r²SCAN-D4": -3.2, "LC-ωPBE-D3(BJ)": -1.9, "CCSD(T)": -2.0, "ωB97M-V in C-PCM": -1.6}}], "net_reaction": {"about": "That bond's reaction with the neutral reagent, between separate molecules in the continuum with no explicit water, each at 1 mol/L but for water, which is pure. Against eight measured equilibria, ωB97M-V's net reactions are 28 kJ/mol (109%) too favourable for the four in which HF replaces a borate's OH, and 6 (47%) off on average for the rest. Against the NBS tables (Wagman et al., J. Phys. Chem. Ref. Data 11, Suppl. 2, 1982), ωB97M-V in SMD hydrates a lone HF 14 kJ/mol (43%) too weakly, and a water 4 kJ/mol (16%) too strongly, which by itself makes the side with HF too high.", "smiles": "F[Si]([SiH3])([SiH3])[SiH3] + O >> F + O[Si]([SiH3])([SiH3])[SiH3]", "free_energy_at_25_C_kJ_per_mol": {"ωB97M-V": 31.5, "PBE0-D3(BJ)": 28.7, "r²SCAN-D4": 32.1, "LC-ωPBE-D3(BJ)": 29.7, "CCSD(T)": 30.8, "ωB97M-V in C-PCM": 28.6}, "energy_without_thermal_terms_by_ωB97M-V_kJ_per_mol": 39.8}, "starts_in_the_search": 13402, "doubts": ["Some of these results are doubtful; see the notes after them."], "series": ["Si–F, with H or SiH₃ on the centre, in which what changes is the number of SiH₃ groups on the centre", "Si(SiH₃)₃–F with each etchant"], "structures_ang": {"the separate cluster": ["F -0.665 1.652 -1.387", "Si -0.177 0.442 -0.370", "Si -0.262 -1.583 -1.567", "Si 2.020 0.928 0.317", "Si -1.659 0.408 1.457", "H 0.639 -1.534 -2.748", "H 0.185 -2.668 -0.656", "H -1.647 -1.870 -2.024", "H 2.937 0.975 -0.852", "H 2.462 -0.149 1.241", "H 2.073 2.232 1.028", "H -1.228 -0.676 2.378", "H -1.630 1.705 2.182", "H -3.047 0.138 1.001"], "the reactants' complex": ["Si -1.441 -0.948 -2.954", "Si -0.468 -0.382 -0.887", "Si 1.424 -1.693 -0.398", "Si -2.031 -0.392 0.873", "F 0.073 1.199 -1.038", "O 1.091 2.751 0.913", "O 1.447 1.178 2.756", "H -2.578 -0.040 -3.254", "H -0.432 -0.852 -4.040", "H -1.934 -2.345 -2.857", "H 2.423 -1.592 -1.492", "H 2.045 -1.243 0.875", "H 0.980 -3.104 -0.258", "H -1.379 0.016 2.145", "H -3.151 0.537 0.576", "H -2.555 -1.775 1.011", "H 1.267 2.036 1.733", "H 0.755 2.250 0.130", "H 1.936 3.165 0.656", "H 1.945 0.396 2.458", "H 0.584 0.837 3.051"], "held point 1": ["Si -0.233 2.192 -0.350", "Si 0.153 -0.049 -0.953", "Si -1.711 -1.478 -1.078", "Si 2.039 -1.016 0.070", "F -1.868 0.219 1.611", "O -0.311 0.099 3.515", "O 0.612 0.103 -2.729", "H -1.658 2.547 -0.541", "H 0.619 3.037 -1.228", "H 0.177 2.372 1.062", "H -1.563 -2.274 -2.325", "H -1.699 -2.386 0.092", "H -2.967 -0.695 -1.133", "H 3.206 -0.109 -0.068", "H 2.334 -2.323 -0.568", "H 1.717 -1.213 1.505", "H -0.096 0.984 3.855", "H 0.542 -0.280 3.243", "H -1.232 0.178 2.374", "H 0.691 -0.684 -3.307", "H 1.246 0.779 -3.046"], "the products' complex": ["Si -1.557 -0.080 -1.493", "Si -0.325 -0.726 0.401", "Si -1.219 -2.674 1.370", "Si -0.178 1.025 1.968", "F 2.568 0.355 -1.581", "O 1.614 2.662 -1.572", "O 1.259 -1.081 -0.179", "H -2.937 0.242 -1.048", "H -0.958 1.123 -2.128", "H -1.600 -1.183 -2.486", "H -1.337 -3.754 0.358", "H -2.566 -2.347 1.905", "H -0.348 -3.139 2.481", "H -1.543 1.371 2.443", "H 0.434 2.225 1.335", "H 0.656 0.618 3.128", "H 1.398 2.908 -0.649", "H 0.773 2.650 -2.074", "H 2.009 1.711 -1.574", "H 1.845 -1.625 0.375", "H 2.012 -0.280 -0.978"]}, "notes_on_the_results": {"doubts": ["The highest point of the climb is held point 1, and no saddle, so the barrier is only a rough one."]}, "run_times": ["search by a learned potential (OrbMol-v2) plus a model of solvation, 3 runs (14 to 21 atoms): 19 to 950 s each on 16 vCPUs (AMD EPYC, Intel Xeon).", "convergence of saddles, with the descents to their ends, by B3LYP-D4 in C-PCM water, in PySCF, 3 runs (21 atoms): 545 to 1,404 s each on 8 vCPUs (AMD EPYC, Intel Xeon).", "relaxation of the lowest candidates by B3LYP-D4 in C-PCM water, in PySCF, 2 runs (21 atoms): 358 to 362 s each on 8 vCPUs (AMD EPYC, Intel Xeon).", "vibrations by B3LYP-D4 in C-PCM water, in PySCF, 5 runs (14 to 21 atoms): 125 to 341 s each on 16 vCPUs (AMD EPYC, Intel Xeon).", "def2-TZVPD single points in PySCF, in four functionals in SMD water, and in ωB97M-V also in C-PCM and a vacuum, 10 runs (2 to 21 atoms): 11 to 468 s each on 4 vCPUs (AMD EPYC, Intel Xeon).", "relaxation of the lowest candidates by B3LYP-D4 in C-PCM water, in PySCF, 5 runs (2 to 15 atoms): 12 to 36 s each on 4 vCPUs (AMD EPYC).", "search by a learned potential (OrbMol-v2) plus a model of solvation, 3 runs (2 to 7 atoms): 10 to 29 s each on 4 vCPUs (AMD EPYC).", "vibrations by B3LYP-D4 in C-PCM water, in PySCF, 3 runs (2 to 7 atoms): 7 to 29 s each on 4 vCPUs (AMD EPYC)."]}